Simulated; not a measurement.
{"formula": "Sr3HoRhO6", "space_group": "R-3c", "property": "phonon spectrum", "method": {"name": "harmonic phonons by finite displacements in r²SCAN", "program": "Our DFT code for the forces and phonopy 4.13 for the interpolation, with our own scripts for the force constants and sums", "known_error": "In our tests of r²SCAN on insulators without moments, the highest optical frequency at Γ, without any longitudinal shift, was typically 1.3% from the measured one (91 crystals) and the entropy at 298 K 1.2% (62), with nine in ten within about 6 and 4%, but one soft polar mode was 30% too low."}, "notes": ["The force constants are from frozen waves at 4 distinct wavevectors, on a superlattice that is at least 13 Å across.", "The LO–TO splitting is from Born charges and ε∞ found by perturbation theory in our DFT code with r²SCAN.", "The optical frequencies at Γ are without the shift of the longitudinal modes.", "The sums over the modes are given whether or not the crystal survives to each temperature, and leave out anharmonicity and thermal expansion.", "The sums also lack the part of the 4f electrons that are held in the core.", "An instability between the calculated wavevectors could be missed, as could a weak one to a uniform strain.", "The Debye temperature is that of a Debye spectrum with the same mean frequency, and can lie far from the usual one, which rests on the sound waves.", "The dispersion's lines are in the reciprocal axes of the conventional cell, and run from Γ up to the wave that doubles the primitive cell. A point with * is interpolated, which is least sure for the lowest branches, and can make a real mode imaginary. At ζ = 0 the longitudinal modes have their shift for that direction.", "Wavevectors q are in the reciprocal axes of the conventional cell.", "Our tests of these vibrations against measurement had no crystal with a partly filled 4f shell in the core.", "The remaining notes are on the crystal's structure and ground state.", "Ho is calculated as trivalent, with its 4f electrons held in the core, so their moment and levels are left out. Its PAW file is pslibrary's, regenerated with an added f projector that was set by agreement with VASP.", "The gap in r²SCAN is usually too narrow, but the 4f levels that are left out, above all Pr's and Tb's, can really lie inside a wide gap, and make the real one narrower still."], "structure": {"cell": {"a": 9.77, "c": 11.289}, "sites": [["Sr", "18e", 0.3694, 0, 0.25], ["Ho", "6a", 0, 0, 0.25], ["Rh", "6b", 0, 0, 0], ["O", "36f", 0.022, 0.1782, 0.387]], "relaxed_in": "r²SCAN", "starting_structure": "a calculated one from the Materials Project"}, "values": {"has_imaginary_modes": false, "highest_frequency_cm-1": 602, "optical_frequencies_at_gamma_cm-1": [96, 96, 112, 113, 119, 119, 122, 125, 125, 132, 142, 145, 145, 154, 154, 161, 161, 169, 169, 170, 186, 188, 188, 201, 201, 212, 218, 226, 226, 247, 262, 262, 287, 308, 308, 317, 317, 348, 348, 371, 371, 381, 381, 388, 388, 389, 400, 414, 414, 457, 487, 488, 490, 490, 521, 521, 529, 529, 539, 540, 540, 554, 585], "highest_longitudinal_frequency_at_gamma_cm-1": 602, "frequencies_at_zone_boundary_cm-1": {"q = (1/2, 0, 1/2)": [66, 66, 76, 76, 114, 114, 118, 118, 126, 126, 129, 129, 135, 135, 139, 139, 143, 143, 158, 158, 167, 167, 183, 183, 189, 189, 196, 196, 200, 200, 247, 247, 266, 266, 270, 270, 297, 297, 334, 334, 346, 346, 379, 379, 383, 383, 388, 388, 399, 399, 415, 415, 484, 484, 501, 501, 509, 509, 517, 517, 532, 532, 572, 572, 576, 576], "q = (0, 1/2, 1)": [76, 87, 90, 105, 107, 107, 109, 112, 117, 120, 128, 131, 135, 135, 145, 148, 148, 156, 162, 166, 171, 173, 176, 183, 184, 185, 185, 192, 193, 204, 231, 232, 242, 270, 270, 280, 292, 311, 317, 343, 345, 351, 360, 376, 380, 383, 395, 399, 403, 403, 409, 431, 482, 488, 494, 500, 505, 514, 516, 524, 545, 545, 553, 555, 586, 587], "q = (0, 0, 3/2)": [104, 104, 104, 104, 112, 112, 119, 119, 121, 121, 121, 121, 137, 137, 137, 137, 164, 164, 167, 167, 167, 167, 170, 170, 179, 179, 179, 179, 188, 188, 238, 238, 263, 263, 263, 263, 295, 295, 345, 345, 345, 345, 373, 373, 373, 373, 401, 401, 401, 401, 406, 406, 496, 496, 503, 503, 503, 503, 528, 528, 559, 559, 559, 559, 571, 571]}, "dispersion_cm-1": {"(ζ, 0, 0)": {"ζ = 0": [0, 0, 0, 96, 96, 112, 113, 119, 119, 122, 125, 125, 132, 142, 145, 146, 154, 154, 161, 161, 169, 170, 182, 186, 188, 201, 201, 212, 218, 226, 226, 239, 247, 262, 262, 287, 308, 313, 317, 317, 348, 356, 371, 371, 381, 381, 388, 388, 389, 400, 414, 418, 457, 487, 488, 490, 513, 521, 521, 529, 539, 540, 540, 554, 585, 602], "ζ = 3/4*": [79, 81, 90, 94, 110, 113, 113, 115, 118, 123, 127, 127, 131, 143, 144, 148, 151, 156, 162, 167, 168, 171, 173, 177, 179, 183, 188, 191, 195, 209, 232, 233, 241, 257, 277, 280, 302, 305, 324, 339, 347, 348, 373, 377, 379, 386, 387, 393, 402, 404, 410, 427, 481, 490, 495, 502, 510, 512, 512, 529, 545, 546, 554, 557, 582, 585], "ζ = 3/2": [76, 87, 90, 105, 107, 107, 109, 112, 117, 120, 128, 131, 135, 135, 145, 148, 148, 156, 162, 166, 171, 173, 176, 183, 184, 185, 185, 192, 193, 204, 231, 232, 242, 270, 270, 280, 292, 311, 317, 343, 345, 351, 360, 376, 380, 383, 395, 399, 403, 403, 409, 431, 482, 488, 494, 500, 505, 514, 516, 524, 545, 545, 553, 555, 586, 587]}, "(ζ, ζ, 0)": {"ζ = 0": [0, 0, 0, 96, 96, 112, 113, 119, 119, 122, 125, 125, 132, 142, 145, 146, 154, 154, 161, 161, 169, 170, 182, 186, 188, 201, 201, 212, 218, 226, 226, 239, 247, 262, 262, 287, 308, 313, 317, 317, 348, 356, 371, 371, 381, 381, 388, 388, 389, 400, 414, 418, 457, 487, 488, 490, 513, 521, 521, 529, 539, 540, 540, 554, 585, 602], "ζ = 1/3*": [59, 68, 93, 103, 105, 107, 109, 115, 119, 122, 127, 130, 134, 135, 139, 142, 152, 158, 167, 168, 169, 170, 178, 179, 186, 188, 189, 197, 199, 218, 230, 232, 244, 265, 269, 276, 296, 316, 318, 339, 342, 351, 362, 377, 381, 382, 390, 394, 404, 405, 408, 425, 476, 493, 493, 501, 512, 512, 517, 518, 536, 547, 553, 554, 586, 591], "ζ = 1/2": [76, 87, 90, 105, 107, 107, 109, 112, 117, 120, 128, 131, 135, 135, 145, 148, 148, 156, 162, 166, 171, 173, 176, 183, 184, 185, 185, 192, 193, 204, 231, 232, 242, 270, 270, 280, 292, 311, 317, 343, 345, 351, 360, 376, 380, 383, 395, 399, 403, 403, 409, 431, 482, 488, 494, 500, 505, 514, 516, 524, 545, 545, 553, 555, 586, 587]}, "(0, 0, ζ)": {"ζ = 0": [0, 0, 0, 96, 96, 112, 114, 119, 119, 122, 125, 125, 134, 142, 145, 145, 154, 154, 161, 161, 169, 169, 170, 186, 188, 188, 201, 201, 212, 218, 226, 245, 262, 262, 278, 287, 308, 308, 317, 317, 348, 348, 371, 371, 381, 381, 388, 388, 389, 414, 414, 441, 487, 488, 490, 490, 521, 521, 529, 529, 539, 540, 540, 554, 572, 585], "ζ = 3/4*": [68, 68, 96, 96, 98, 109, 113, 113, 122, 122, 127, 134, 136, 138, 138, 147, 152, 152, 164, 164, 164, 173, 175, 175, 176, 176, 191, 196, 199, 199, 237, 250, 254, 254, 271, 294, 294, 303, 330, 330, 351, 351, 377, 377, 387, 387, 389, 389, 401, 401, 406, 434, 479, 490, 490, 502, 506, 511, 511, 533, 533, 556, 564, 564, 565, 581], "ζ = 3/2": [104, 104, 104, 104, 112, 112, 119, 119, 121, 121, 121, 121, 137, 137, 137, 137, 164, 164, 167, 167, 167, 167, 170, 170, 179, 179, 179, 179, 188, 188, 238, 238, 263, 263, 263, 263, 295, 295, 345, 345, 345, 345, 373, 373, 373, 373, 401, 401, 401, 401, 406, 406, 496, 496, 503, 503, 503, 503, 528, 528, 559, 559, 559, 559, 571, 571]}}, "density_of_states": {"bin_width_cm-1": 40, "percent_of_modes": [0, 2, 11, 15, 16, 4, 6, 4, 6, 10, 5, 1, 10, 6, 5, 0]}, "mean_frequency_cm-1": 290, "mean_frequency_by_element_cm-1": {"Sr": 145, "Ho": 154, "Rh": 252, "O": 391}, "debye_temperature_of_the_mean_frequency_K": 556, "widest_gap_cm-1": 16, "branch_groups": [{"branches": 52, "range_cm-1": [0, 441], "kinetic_energy_percent": {"O": 44, "Sr": 34, "Ho": 11}}, {"branches": 14, "range_cm-1": [457, 602], "kinetic_energy_percent": {"O": 93}}], "zero_point_energy_meV_per_atom": 53.9, "vibrational_free_energy_meV_per_atom": {"50 K": 54, "100 K": 52, "200 K": 41, "298 K": 21, "600 K": -78, "1000 K": -267}, "vibrational_entropy_J_per_K_mol_atoms": {"50 K": 1.5, "100 K": 6.0, "200 K": 15.5, "298 K": 23.1, "600 K": 38.8, "1000 K": 51.2}, "isochoric_heat_capacity_J_per_K_mol_atoms": {"50 K": 3.7, "100 K": 9.9, "200 K": 17.3, "298 K": 20.7, "600 K": 23.7, "1000 K": 24.5}, "isochoric_specific_heat_at_298_K_J_per_g_K": 0.363, "mean_on_site_force_constant_N_per_m": {"Sr": 119, "Ho": 301, "Rh": 493, "O": 159}, "rms_displacement_along_one_axis_at_298_K_Å": {"Sr": 0.074, "Ho": 0.062, "Rh": 0.055, "O": 0.081}, "rms_displacement_along_one_axis_at_0_K_Å": {"Sr": 0.038, "Ho": 0.029, "Rh": 0.03, "O": 0.056}, "rms_displacement_by_axis_at_298_K_Å": {"Sr": {"c": 0.074, "perpendicular to c": 0.074}, "Ho": {"c": 0.057, "perpendicular to c": 0.064}, "Rh": {"c": 0.052, "perpendicular to c": 0.057}, "O": {"c": 0.074, "perpendicular to c": 0.084}}}, "ground_state": {"method": "r²SCAN", "program": "our DFT code", "energy_above_hull_meV_per_atom": 0, "magnetic_order_without_4f_moments": "none"}, "notes_on_the_results": {"notes": ["The zone's boundary is listed only where a wave doubles the cell. The softest mode there has 39% of its kinetic energy on Sr, 36% on Ho, 14% on O and 11% on Rh, and moves the atoms mostly perpendicular to c. Ho moves furthest."]}, "run_times": {"this_property": ["Our DFT code, r²SCAN single point (22 atoms, 4×4×4 k-mesh): 21 s on 4 vCPUs (AMD EPYC).", "Our DFT code, r²SCAN single point, 56 runs: from 14 s (22 atoms, 4×4×4 k-mesh) to 42 s (44 atoms, 32 k-points) on 16 vCPUs (AMD EPYC), summing to 26 min.", "Our DFT code, r²SCAN DFPT permittivity and Born charges with their ground state (22 atoms, 54 k-points, 96-point k-mesh for the field's response in a reduced basis): 2.8 min on 16 vCPUs (AMD EPYC).", "phonopy, phonon spectrum and thermal properties from given force constants (22 atoms): 4 s on 4 vCPUs (AMD EPYC).", "phonopy, phonon density of states from given force constants (22 atoms): 3 s on 4 vCPUs (AMD EPYC).", "phonopy, phonon dispersion from given force constants (22 atoms): 2 s on 4 vCPUs (AMD EPYC).", "Together these used 7.7 vCPU-hours."]}}